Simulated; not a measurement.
{"material": "amorphous Si₅₇Al₃₆Ca₇ oxide", "family": "silicate glasses and oxynitrides", "design": {"base": "Si", "second": "Ca", "second_percent": 7, "third": "Al", "third_percent": 36, "fourth": null, "fourth_percent": 0, "nitrogen": 0}, "nominal_atomic_percent": {"Al": 13.09, "Ca": 2.55, "O": 63.64, "Si": 20.73}, "method": "One cell of this glass, which learned potentials quenched from the melt and DFT then relaxed. One cell's values scatter about the glass's. Springs kept the hot anions from pairing. So fast a quench leaves more disorder than a real glass has, and the composition may really crystallise or unmix. VASP then calculated the cells in r²SCAN+rVV10 at one k-point, without spin. A cell counts as relaxed if no force is over 0.15 eV/Å. A learned potential proposes how the ions follow a strain or a field, and directions in which it slides are pinned. That can leave one cell's modulus a fifth too high. The moduli are Voigt's averages, an upper bound. Neighbours are counted within 1.32 times the cation's usual distance to its three nearest anions, and their means are over the cations. The mean bond length averages each kind of bond's median. The formation energy is from the elements' crystals and molecules, whose runs had their own cutoff and k-meshes, with no correction. The electrons' responses are plain r²SCAN's. The spectrum is of independent electrons on a finer mesh, with the empty bands raised by HSE06's shift. Tauc's line is fitted where α is 30,000 to 200,000 per cm, and no gap is given where it ends well below the cells' lowest transitions. The index is at 633 nm, from ε∞ in a finite field, with that spectrum's dispersion.", "check_against_measurements": {"summary": "Against measurements on dense films and bulk glasses of oxides and oxynitrides, this method's mean error, and its root-mean-square error in a change, were: density 1% low and 5% (45 cases); Young's modulus 18% low and 21% (29 cases); index 1% high and 3% (34 cases); dielectric constant κ 3% low and 37% (76 cases); Tauc gap 13% low and 23% (31 cases, and 1 with no value). Over amorphous materials of all sorts, they were 1% high and 2% for 50 bond lengths, and 1% high and 13% for 53 coordination numbers. No formation energy or thermal conductivity was compared.", "properties": {"density": {"bar": "met", "least_change_taken_as_resolved": "12%"}, "Young's modulus": {"bar": "missed, with an error in a change of 21% (23% among films), against a bar of 11% and 64% for predicting no change", "least_change_taken_as_resolved": "26%"}, "refractive index": {"bar": "missed, with an error in a change of 4.1% among films, against a bar of 3.5% and 19% for predicting no change", "least_change_taken_as_resolved": "7%"}, "dielectric constant κ": {"bar": "missed, with an error in a change of 37% (45% among films), against a bar of 15% and 90% for predicting no change", "least_change_taken_as_resolved": "45%"}, "Tauc gap": {"bar": "missed, with an error in a change of 23%, against a bar of 9% and 39% for predicting no change", "least_change_taken_as_resolved": "26%"}, "mean bond length": {"bar": "missed, with an error in a change of 2.7% among films, against a bar of 2% and 22% for predicting no change", "least_change_taken_as_resolved": "4%"}, "mean coordination number": {"bar": "missed, with an error in a change of 13% (15% among films), against a bar of 10% and 69% for predicting no change", "least_change_taken_as_resolved": "17%"}}}, "atoms_in_the_cell": {"Al": 14, "Ca": 2, "O": 65, "Si": 21}, "density_g_per_cm3": 2.377, "youngs_modulus_gpa": 74.264, "mean_coordination": 4.216, "mean_bond_length_angstrom": 1.752, "formation_energy_ev_per_atom": -3.06, "static_dielectric_constant": 5.684, "refractive_index": 1.511, "tauc_gap_ev": 6.565, "bulk_modulus_gpa": 47.592, "shear_modulus_gpa": 29.947, "electronic_dielectric_constant": 2.256, "hse06_gap_between_levels_at_gamma_ev": 5.795, "failures": [], "structure_from_the_learned_potential": {"cubic_cell_side_angstrom": 11.367, "positions_angstrom": {"Al": [[10.064, 11.317, 10.724], [10.095, 0.999, 7.875], [7.599, 10.458, 9.014], [2.221, 2.926, 5.375], [6.597, 4.802, 8.613], [0.17, 5.059, 4.167], [4.086, 8.33, 2.848], [3.833, 5.693, 9.642], [1.621, 5.812, 1.931], [7.738, 7.736, 7.876], [3.174, 1.774, 9.749], [11.019, 9.021, 6.045], [5.999, 0.33, 5.408], [4.514, 10.464, 9.702]], "Ca": [[1.186, 5.017, 7.497], [1.636, 10.166, 8.478]], "O": [[6.705, 6.464, 8.362], [10.841, 9.858, 10.156], [0.946, 10.237, 5.892], [8.72, 8.559, 9.164], [1.493, 1.387, 5.235], [6.737, 9.23, 7.765], [9.457, 2.546, 7.483], [10.004, 5.108, 7.19], [1.987, 2.41, 1.672], [4.48, 2.142, 8.697], [10.601, 1.393, 9.782], [0.983, 4.157, 5.384], [8.16, 4.219, 9.029], [5.109, 5.525, 5.464], [10.899, 3.942, 9.175], [3.736, 0.484, 1.677], [11.082, 7.219, 9.677], [11.077, 8.907, 7.794], [3.182, 5.147, 1.621], [3.483, 2.922, 4.214], [7.768, 4.951, 5.779], [5.021, 9.778, 2.803], [9.58, 9.6, 5.287], [0.543, 7.64, 5.518], [5.081, 6.925, 2.363], [10.282, 0.663, 5.813], [5.243, 4.413, 9.829], [3.042, 8.279, 4.23], [3.992, 2.597, 11.274], [1.684, 2.623, 9.723], [2.03, 5.704, 9.646], [6.647, 2.376, 11.141], [2.904, 8.144, 1.523], [4.079, 5.852, 7.975], [4.941, 7.847, 6.444], [5.893, 3.807, 7.163], [4.051, 9.569, 8.22], [0.516, 4.425, 2.487], [5.1, 1.668, 6.094], [3.13, 3.336, 6.853], [5.651, 4.714, 0.867], [5.166, 10.323, 5.907], [4.804, 2.736, 2.182], [6.169, 3.393, 4.4], [5.413, 0.867, 3.713], [8.998, 11.131, 8.294], [2.681, 6.406, 5.986], [2.116, 8.168, 10.339], [8.26, 0.044, 10.794], [10.822, 2.117, 2.681], [6.294, 0.184, 1.244], [4.446, 9.329, 11.027], [1.379, 6.337, 3.606], [8.464, 1.631, 1.492], [4.194, 6.671, 11.135], [11.291, 3.143, 0.269], [9.996, 5.659, 4.615], [7.698, 0.229, 5.389], [10.58, 0.163, 0.99], [3.048, 0.078, 9.861], [9.387, 0.044, 3.398], [6.077, 11.099, 9.503], [0.817, 6.417, 0.557], [0.514, 0.695, 7.663], [8.76, 7.268, 6.528]], "Si": [[5.2, 9.296, 7.102], [10.355, 8.647, 9.205], [5.133, 11.257, 2.309], [3.52, 2.065, 1.45], [0.46, 2.959, 1.766], [0.133, 2.726, 10.091], [4.581, 5.86, 1.306], [9.147, 5.823, 5.962], [6.282, 4.445, 5.62], [4.946, 2.516, 3.804], [0.557, 0.415, 6.043], [1.936, 7.321, 4.821], [9.804, 0.939, 2.146], [4.237, 6.432, 6.492], [5.484, 3.47, 11.198], [9.521, 3.928, 8.24], [9.162, 11.107, 4.976], [4.568, 2.669, 7.214], [7.399, 1.031, 0.422], [3.39, 8.229, 0.009], [1.095, 6.841, 10.426]]}}, "structure_relaxed_by_dft": {"cubic_cell_side_angstrom": 11.34, "positions_angstrom": {"Al": [[10.051, 11.299, 10.686], [10.08, 0.997, 7.83], [7.585, 10.441, 9.003], [2.217, 2.923, 5.348], [6.57, 4.792, 8.595], [0.165, 5.055, 4.154], [4.07, 8.307, 2.863], [3.814, 5.659, 9.629], [1.627, 5.799, 1.934], [7.717, 7.735, 7.859], [3.164, 1.78, 9.728], [10.98, 8.981, 6.035], [5.98, 0.335, 5.389], [4.504, 10.444, 9.697]], "Ca": [[1.189, 4.978, 7.483], [1.626, 10.139, 8.5]], "O": [[6.704, 6.451, 8.338], [10.837, 9.845, 10.124], [0.942, 10.188, 5.859], [8.689, 8.562, 9.15], [1.518, 1.371, 5.217], [6.716, 9.222, 7.749], [9.469, 2.552, 7.433], [9.989, 5.117, 7.173], [1.972, 2.393, 1.663], [4.469, 2.131, 8.672], [10.579, 1.397, 9.743], [0.97, 4.14, 5.367], [8.13, 4.189, 8.993], [5.093, 5.511, 5.442], [10.869, 3.952, 9.154], [3.722, 0.477, 1.672], [11.036, 7.199, 9.665], [11.046, 8.882, 7.777], [3.177, 5.11, 1.615], [3.479, 2.935, 4.187], [7.754, 4.952, 5.78], [5.013, 9.748, 2.806], [9.552, 9.569, 5.268], [0.529, 7.591, 5.53], [5.059, 6.9, 2.384], [10.27, 0.652, 5.789], [5.224, 4.4, 9.809], [3.026, 8.276, 4.246], [3.979, 2.591, 11.243], [1.682, 2.637, 9.685], [2.017, 5.687, 9.618], [6.634, 2.361, 11.104], [2.89, 8.112, 1.536], [4.09, 5.833, 7.97], [4.927, 7.832, 6.431], [5.872, 3.804, 7.144], [4.033, 9.548, 8.217], [0.518, 4.418, 2.486], [5.085, 1.675, 6.065], [3.116, 3.338, 6.83], [5.654, 4.705, 0.867], [5.135, 10.313, 5.901], [4.806, 2.73, 2.162], [6.173, 3.391, 4.377], [5.405, 0.866, 3.698], [8.972, 11.117, 8.259], [2.673, 6.383, 5.988], [2.102, 8.147, 10.319], [8.25, 0.025, 10.76], [10.788, 2.112, 2.685], [6.283, 0.168, 1.235], [4.437, 9.305, 11.014], [1.391, 6.318, 3.605], [8.447, 1.625, 1.477], [4.175, 6.65, 11.115], [11.25, 3.14, 0.269], [9.966, 5.659, 4.591], [7.677, 0.232, 5.373], [10.571, 0.167, 0.978], [3.039, 0.084, 9.857], [9.358, 0.027, 3.375], [6.063, 11.086, 9.491], [0.812, 6.389, 0.563], [0.525, 0.681, 7.636], [8.749, 7.278, 6.516]], "Si": [[5.178, 9.279, 7.092], [10.328, 8.628, 9.189], [5.119, 11.224, 2.301], [3.507, 2.061, 1.445], [0.451, 2.956, 1.765], [0.131, 2.733, 10.063], [4.574, 5.841, 1.312], [9.13, 5.829, 5.946], [6.274, 4.439, 5.604], [4.943, 2.516, 3.787], [0.576, 0.396, 6.015], [1.927, 7.302, 4.827], [9.785, 0.933, 2.136], [4.23, 6.412, 6.485], [5.474, 3.458, 11.177], [9.499, 3.927, 8.209], [9.139, 11.077, 4.956], [4.555, 2.671, 7.194], [7.381, 1.018, 0.407], [3.379, 8.204, 0.02], [1.081, 6.816, 10.405]]}}, "run_times": ["melt and quench on the learned potential PET-MAD-S 1.6 (with VASP's single points, to correct its pressure), 4 runs (102 to 104 atoms): 3,661 to 6,396 s each on 4 vCPUs (AMD EPYC, Intel Xeon).", "r²SCAN+rVV10 relaxation in VASP, 6 runs (99 to 104 atoms): 305 to 658 s each on 16 vCPUs (AMD EPYC).", "r²SCAN response to a field in VASP, 4 runs (99 to 104 atoms): 764 to 1,210 s each on 16 vCPUs (AMD EPYC, Intel Xeon).", "r²SCAN+rVV10 force constants in VASP, 4 runs (99 to 104 atoms): 471 to 951 s each on 16 vCPUs (AMD EPYC, Intel Xeon).", "r²SCAN+rVV10 elastic constants in VASP, 6 runs (99 to 104 atoms): 678 to 1,556 s each on 16 vCPUs (AMD EPYC, Intel Xeon).", "HSE06 levels in VASP, 4 runs (99 to 104 atoms): 89 to 193 s each on 16 vCPUs (AMD EPYC, Intel Xeon).", "r²SCAN optical spectrum in VASP, 4 runs (99 to 104 atoms): 362 to 785 s each on 16 vCPUs (AMD EPYC, Intel Xeon).", "melt and quench on the learned potential PET-MAD-S 1.6, 2 runs (99 atoms): 6,619 to 6,917 s each on 4 vCPUs (AMD EPYC)."]}